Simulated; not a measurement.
{"formula": "NaMnBr3", "space_group": "R-3", "property": "refractive index and optical absorption", "method": {"name": "r²SCAN+U+rVV10 by independent particles, moved to HSE06's gap, without excitons, local fields, phonons or spin–orbit coupling", "program": "dft", "known_error": "We have no test on magnets, and in our tests on 54 other crystals with direct gaps over 1.2 eV, it missed the refractive index measured below the gap by 3% on average."}, "notes": ["In a magnet one shift for all transitions is crude, and those within an ion's own shell, which colour many such crystals, are missing.", "The onsets share the error of HSE06's gap. We have no test on such salts of divalent manganese, and in our tests on ten ionic halides without moments, to which it gave 4 to 6 eV, HSE06 was 1.1 to 2.6 eV narrower than the measured band gap.", "The remaining notes are on the crystal's structure and ground state.", "In our tests on five chlorides and bromides, the gap in r²SCAN with a U was up to 1.5 eV too narrow.", "r²SCAN+U+rVV10 can choose the wrong magnetic order, or give one to a crystal that really has none."], "values": {"refractive_index_at_long_wavelengths": 1.84, "electronic_permittivity": 3.37, "refractive_index_at_589_nm": 1.87, "refractive_index_at_589_nm_by_polarisation": {"across c": 1.88, "along c": 1.87}, "birefringence_at_long_wavelengths": 0.011, "birefringence_at_589_nm": 0.012, "abbe_number": 31, "onset_of_direct_absorption_at_1_per_μm_eV": 5.03, "onset_above_band_gap_eV": 0.29, "onset_of_direct_absorption_at_10_per_μm_eV": 5.56, "direct_absorption_at_589_nm_per_μm": 0, "efficiency_of_an_ideal_solar_cell_0.5_μm_thick_by_direct_absorption_percent": 0.0}, "structure": {"cell": {"a": 6.927, "c": 19.562}, "sites": [["Na", "6c", 0, 0, 0.1496], ["Mn", "6c", 0, 0, 0.3386], ["Br", "18f", 0.008, 0.3653, 0.9216]], "relaxed_in": "r²SCAN+U+rVV10 (U = 1.7 eV on Mn)", "starting_structure": "a calculated one, made by putting other elements into a structure from the Materials Project or the Crystallography Open Database and relaxing it with the learned potential PET-OMat"}, "ground_state": {"method": "r²SCAN+U+rVV10", "program": "dft", "energy_above_hull_meV_per_atom": 23, "magnetic_order": "antiferromagnetic"}, "notes_on_the_results": {"notes": ["Every transition is moved up by 0.62 eV, which makes the least direct gap 4.76 eV, as in HSE06. The band gap in HSE06 is 4.74 eV, and without phonons nothing is absorbed between the two.", "The transition across r²SCAN+U+rVV10's least direct gap is forbidden or nearly so: its Kane energy 2|p|²/m is under 0.01 eV. The first transition at that point whose mean Kane energy is 1 eV or more lies 1.22 eV higher.", "Some polarisation reaches 1 per μm at 5.01 eV, and at 5.11 eV all of them do, a spread of 0.10 eV. By axis, it is first reached at 5.11 eV across c and 5.01 eV along c.", "Up to 12 eV, the mean ε₂, smoothed by 0.1 eV, has peaks of 4.5 at 7.5 eV, 4.9 at 8.4 eV and 4.5 at 9.2 eV."]}, "run_times": {"this_property": ["HSE06 single point with band energies (20 atoms, 16 k-points, bands at 5 k-points, spin-polarised): 2.1 min on 16 vCPUs (Intel Xeon).", "r²SCAN+U+rVV10 single point with independent-particle optics (20 atoms, 98 k-points, 207 bands, k·p interpolation between the k-points, spin-polarised): 46 s on 16 vCPUs (AMD EPYC).", "r²SCAN+U+rVV10 single point with independent-particle optics (20 atoms, 98 k-points, 1 k-point for the optics, 68 empty bands, spin-polarised): 54 s on 16 vCPUs (Intel Xeon).", "Together these used 61 vCPU-minutes."]}}